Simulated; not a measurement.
{"formula": "ZrOsAs", "space_group": "P-62m", "property": "surface energy and work function", "of": {"face": "(1 1 -2 1)", "terminations": ["OsAs, with Zr at 0.42 Å beneath it as cut", "2 As, with 2 Zr at 0.21 Å beneath it as cut"]}, "method": {"name": "r²SCAN on a slab", "program": "dft", "known_error": "In our r²SCAN tests, work functions were 0.2 eV too low on average and up to 0.7 (37 faces of 16 crystals), and five elements' mean surface energies within 21% of measurement; compounds' are untested."}, "notes": ["The surface stress is rough: in our test on one face of a metal, it went from 0.8 to 1.9 N/m with the mesh and the thickness.", "The cut breaks 15.3 Zr–Os (2.97 to 3.12 Å), 11.9 Zr–As (2.76 to 2.80 Å), 8.5 Os–As (2.53 to 2.56 Å), 6.8 Zr–Zr (3.41 Å) and 3.4 Os–Os (2.79 Å) bonds per nm², for the two new faces together.", "The slab's two sides differ, so its energy and stress are their means, and any pair of numbers is in the order of the terminations.", "The slab is bare and stoichiometric. A learned potential (PET-OMat) chose its cut and starting positions, from which r²SCAN relaxed it, with its middle held. A reconstruction may have been missed, and no other thickness was tried.", "The values leave out spin–orbit coupling."], "caution": "Some of these results are doubtful; see the notes after them.", "structure": {"cell": {"a": 6.571, "c": 3.98}, "sites": [["Zr", "3f", 0.4193, 0, 0], ["Os", "3g", 0.7552, 0, 0.5], ["As", "1a", 0, 0, 0], ["As", "2d", "1/3", "2/3", 0.5]], "relaxed_in": "r²SCAN", "starting_structure": "a calculated one from the Materials Project", "slab": {"atoms": 45, "thickness_A": 12.7, "surface_cell": {"a": 7.68, "b": 7.68, "gamma": 95.6}}}, "values": {"mean_surface_energy_J_per_m2": 1.28, "work_function_eV": [4.42, 4.67], "mean_tensile_surface_stress_averaged_over_directions_N_per_m": 2.7, "outer_atoms_move_out_from_slab_middle_A": [{"Os": -0.43, "As": 0.07}, {"As": 0.01}]}, "ground_state": {"method": "r²SCAN", "program": "dft", "energy_above_hull_meV_per_atom": 171, "magnetic_order": "none"}, "notes_on_the_results": {"notes": ["Relaxing moves As atoms by up to 2.1 Å, so the values are of a face that has rearranged, and may no longer end as it was cut."]}, "run_times": {"this_property": ["The learned potential PET-OMat, first guess at the structure, which DFT may not use (9 atoms): 10 s on 4 vCPUs (AMD EPYC).", "The learned potential PET-OMat, screening and relaxations of candidate slabs, 3 runs (at most 112 atoms): from 24 s (1 face) to 5.9 min (11 faces) on 16 vCPUs (AMD EPYC), summing to 7.4 min.", "r²SCAN relaxation in a fixed cell, 3 runs (cell with vacuum): from 21 s (27 atoms, 36 k-points, 6 steps) to 2.7 min (54 atoms, 25 k-points, 8 steps) on 16 vCPUs (AMD EPYC), summing to 4.6 min.", "r²SCAN single point, 4 runs: from 21 s (27 atoms, 81 k-points, cell with vacuum) to 2.5 min (45 atoms, 64 k-points, cell with vacuum) on 16 vCPUs (AMD EPYC), summing to 5.6 min.", "r²SCAN single point, 2 runs (9 atoms): 34 s (1,377 k-points) and 2.7 min (1,664 k-points) on 4 vCPUs (AMD EPYC).", "Together these used 4.9 vCPU-hours.", "These runs were for 3 cuts of its faces together."]}}